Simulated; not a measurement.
{"formula": "SrSnVF6", "space_group": "P-31c", "property": "band gap and magnetic moments under pressure", "method": {"name": "r²SCAN+U (U = 1 eV on V), from cells of slightly less and more volume with the shape and atoms relaxed, at 0 K", "program": "dft", "known_error": "In our tests of r²SCAN on nine mostly stiff crystals without moments, the gap's dE/d ln V was on average 1.0 eV from the measured one and its dE/dP 7 meV per GPa, though a soft crystal's error per GPa can be many times that, and those tests say nothing of a magnet's slopes."}, "notes": ["The slopes leave out spin–orbit coupling, which can change them.", "The remaining notes are on the crystal's structure and ground state.", "In our tests on five chlorides and bromides, the gap in r²SCAN with a U was up to 1.5 eV too narrow. We have tested no fluoride, whose gap may be several eV too narrow.", "r²SCAN+U can choose the wrong magnetic order, or give one to a crystal that really has none."], "caution": "The crystal's structure or ground state is in some doubt; see the notes after the results.", "values": {"gap_slope_with_pressure_meV_per_GPa": -231, "gap_slope_with_log_volume_eV": 7.04, "least_direct_gap_slope_with_log_volume_eV": 6.41, "log_moment_slope_with_log_volume": 0.0, "hydrostatic_bulk_modulus_GPa": 30.5}, "structure": {"cell": {"a": 6.027, "c": 9.13}, "sites": [["Sr", "2c", "1/3", "2/3", 0.25], ["Sn", "2b", 0, 0, 0], ["V", "2d", "2/3", "1/3", 0.25], ["F", "12i", 0.0412, 0.3671, 0.6297]], "relaxed_in": "r²SCAN+U (U = 1 eV on V)", "starting_structure": "a calculated one from the Alexandria database"}, "ground_state": {"method": "r²SCAN+U", "program": "dft", "energy_above_hull_meV_per_atom": 162, "band_gap_eV": 1.48, "band_gap_with_spin_orbit_eV": 1.46, "magnetic_order": "ferromagnetic", "kind_of_order_is_decided_in_this_method": false}, "notes_on_the_results": {"notes": ["With 2% less and more volume (steps of 0.02 in ln V), and the shape and atoms relaxed, in the same magnetic order, the pressure changes by +0.58 and −0.64 GPa, which is a bulk modulus of 30.5 GPa. Each 1% of volume changes a by −0.23% and c by 1.46%.", "The r²SCAN+U gap changes by −142 meV when squeezed and by +140 meV when stretched, so dE/d ln V is 7.04 eV and dE/dP is −231.1 meV per GPa.", "The least direct gap changes by −129 meV when squeezed and by +127 meV when stretched, so its dE/d ln V is 6.41 eV and its dE/dP is −210.4 meV per GPa.", "The integral of the spin density's size, which is 0.34 μB per atom, changes by −0.01% when squeezed and by +0.01% when stretched, so d ln m/d ln V is 0.00. The net moment doesn't change.", "The remaining notes are on the crystal's structure and ground state.", "The magnetic order is undecided, since the lowest states are too close to rank with confidence."]}, "run_times": {"this_property": ["r²SCAN+U relaxation in a fixed cell, 5 runs (18 atoms, 144 k-points, spin-polarised): from 13 s (1 step) to 56 s (4 steps) on 16 vCPUs, summing to 2.3 min.", "r²SCAN+U single point with band energies, 3 runs (18 atoms, 144 k-points, spin-polarised): from 14 s (bands at 33 k-points) to 17 s (bands at 31 k-points) on 16 vCPUs, summing to 47 s.", "Together these used 50 vCPU-minutes."]}}